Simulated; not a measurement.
{"material": "amorphous Ta₀.₆Y₀.₄O₂.₁ on monolayer MoTe₂", "family": "amorphous insulators on monolayer channels", "design": {"channel": "MoTe2", "host": "Ta", "guest": "Y", "share": 0.4, "nitrogen": 0}, "what": "one periodic stack of amorphous Ta₀.₆Y₀.₄O₂.₁ and monolayer MoTe₂, with two interfaces", "formula": "Mo12Ta25Y17H8O92Te24", "method": "A stack is periodic, with one perfect trigonal prismatic sheet of 12 formula units between the two faces of a film of the insulator. The film was melted and quenched alone by the learned potential PET-MAD, with every mass set to 25 u, and four hydrogens on each face, which extra anions balance (two H₂O in an oxide). Restraints kept it within 21 Å, the anions apart, and each hydrogen on an anion near its face. That potential, with D3's dispersion, laid the sheet on the film and set the stack's height. Then r²SCAN+rVV10 relaxed its atoms for up to about eight steps at Γ, and r²SCAN at one other k-point lined up the sheet and the film's middle by the potentials at their atoms. The insulator's edges are medians over 6 cells of the glass alone, which PET-MAD quenched and r²SCAN relaxed. They are from PBE0 with 1/ε∞ of exact exchange, in one snapshot of PET-MAD's zero-point and 300 K vibrations. The sheet is cut from the 2H crystal, as r²SCAN+rVV10 relaxes that. Its edges are the free sheet's in HSE06, each moved as spin–orbit coupling moves r²SCAN's. The code is our DFT code, but for the crystal, the spin–orbit shifts and the glass's ε∞, which are VASP's.", "check_against_measurements": {"summary": "This method failed its check, against 20 barriers for holes by photoemission on MoS₂ and WS₂ of one or more layers. A change of insulator was 1.31 eV off (root mean square), where 0.5 was allowed and predicting no change gives 1.28. The values were 1.0 eV off, and the worst, one each of TiO₂ and ZnO, 2.5 eV. Three changes of channel on silica were 0.95 eV off, against 0.57. Six conduction edges by internal photoemission were from 0.4 eV too low to 1.4 eV too high. These figures are from before hydrogen was tethered to the anions in the melt. The channel's gap, which the barrier for electrons subtracts, is unchecked, as are the density, the permittivity and the bonds.", "properties": {}}, "caveats": ["The barriers rest on the dipoles of the film's faces, which the potential and the assumed amount of hydrogen set, and the standard errors leave that out. The potential feels no long-range field, and nothing keeps a film unpolarised. So a stack's barriers are for the film's middle, between faces whose own can differ by 2 eV. An insulator that is grown on a sheet may meet it quite differently, and its screening of the sheet's gap isn't included.", "A stack has a gap if r²SCAN gives it over 0.3 eV at its one k-point. The others are averaged in, and the mean is unsound if they are the majority.", "By our own rule, a cell is partly crystallised if its cations' strongest Bragg peak is over half a perfect crystal's. Glassy ones have 0.15 to 0.4 of it, and some lie between.", "The hybrid's gaps of these glasses can miss those of real films by about 2 eV either way. Silica's is 9.9 eV against a measured 8.9 (Afanas'ev and Stesmans, 2000).", "The quick quench leaves defects in some films, such as molecules of water, or silicon with under four anions."], "this_stack": {"electron_barrier_ev": 1.607, "hole_barrier_ev": 2.777, "r2scan_gap_at_one_k_point_ev": 1.515}, "mean_of_all_stacks": {"electron_barrier_ev": 1.229, "hole_barrier_ev": 3.156, "percent_with_a_gap": 100.0}, "partly_crystallised": false, "strongest_bragg_peak_of_the_cations": 0.18, "closest_pair_across_without_hydrogen": {"atoms": "Te–O", "angstrom": 2.94}, "hydrogens_on_no_anion": 0, "oxygens_with_two_or_more_hydrogens": 1, "quench_ps": 14.1, "structure_from_learned_potential": {"lattice_angstrom": [[12.271, 0.0, 0.0], [-6.135, 10.627, 0.0], [0.0, 0.0, 24.92]], "sites_fractional": [["Mo", 0.1616, 0.6539, 0.0702], ["Te", 0.8278, 0.3191, 0.9991], ["Te", 0.8284, 0.3204, 0.1431], ["Mo", 0.3291, 0.9865, 0.0701], ["Te", 0.9942, 0.6524, 0.9981], ["Te", 0.995, 0.6549, 0.1423], ["Mo", 0.1614, 0.153, 0.0694], ["Te", 0.8277, 0.8202, 0.9977], ["Te", 0.8267, 0.8179, 0.1416], ["Mo", 0.325, 0.4858, 0.0674], ["Te", 0.9941, 0.1529, 0.9981], ["Te", 0.9953, 0.1524, 0.1423], ["Mo", 0.4942, 0.8203, 0.0693], ["Te", 0.158, 0.4865, 0.9969], ["Te", 0.163, 0.4878, 0.1422], ["Mo", 0.4957, 0.32, 0.0697], ["Te", 0.1619, 0.9862, 0.9974], ["Te", 0.1615, 0.9859, 0.1408], ["Mo", 0.6607, 0.6522, 0.0689], ["Te", 0.3279, 0.3189, 0.9973], ["Te", 0.3287, 0.3229, 0.1401], ["Mo", 0.8279, 0.9861, 0.0703], ["Te", 0.4947, 0.654, 0.9966], ["Te", 0.4901, 0.6492, 0.1384], ["Mo", 0.6628, 0.1527, 0.0715], ["Te", 0.3276, 0.8194, 0.9976], ["Te", 0.3291, 0.8209, 0.1425], ["Mo", 0.828, 0.4868, 0.0705], ["Te", 0.4986, 0.1521, 0.9996], ["Te", 0.4949, 0.1539, 0.1426], ["Mo", 0.9941, 0.8196, 0.0694], ["Te", 0.662, 0.4857, 0.9971], ["Te", 0.6607, 0.487, 0.1421], ["Mo", 0.9952, 0.3204, 0.0706], ["Te", 0.6626, 0.9874, 0.9982], ["Te", 0.6604, 0.9841, 0.1429], ["Ta", 0.505, 0.2147, 0.8133], ["O", 0.5368, 0.6304, 0.563], ["O", 0.3923, 0.1395, 0.3575], ["Y", 0.0434, 0.7616, 0.3578], ["O", 0.5602, 0.5826, 0.3285], ["Y", 0.6626, 0.5059, 0.3747], ["O", 0.7307, 0.1899, 0.4762], ["Ta", 0.9556, 0.9705, 0.3111], ["O", 0.5521, 0.6689, 0.7364], ["Ta", 0.4602, 0.2706, 0.574], ["Ta", 0.0178, 0.2133, 0.7309], ["O", 0.6098, 0.755, 0.2394], ["O", 0.0006, 0.3402, 0.5056], ["O", 0.684, 0.2566, 0.8253], ["O", 0.221, 0.8659, 0.7936], ["Y", 0.4074, 0.3727, 0.3066], ["O", 0.0156, 0.1407, 0.4697], ["O", 0.9739, 0.8864, 0.8103], ["Y", 0.3584, 0.6691, 0.5567], ["Ta", 0.9277, 0.4514, 0.3478], ["O", 0.2699, 0.7434, 0.5052], ["O", 0.6214, 0.3156, 0.4085], ["O", 0.9968, 0.6867, 0.6113], ["Y", 0.5972, 0.8477, 0.4241], ["O", 0.0826, 0.1339, 0.769], ["O", 0.0905, 0.6145, 0.345], ["O", 0.7738, 0.3056, 0.3198], ["O", 0.5226, 0.9069, 0.4895], ["Ta", 0.3849, 0.92, 0.7813], ["Ta", 0.7713, 0.3583, 0.6478], ["O", 0.1032, 0.9845, 0.3639], ["O", 0.0904, 0.0197, 0.2642], ["O", 0.8085, 0.3569, 0.5698], ["Ta", 0.3633, 0.4958, 0.4315], ["O", 0.2973, 0.5052, 0.5014], ["O", 0.8805, 0.3967, 0.4197], ["O", 0.9683, 0.8919, 0.4884], ["O", 0.4029, 0.0349, 0.4745], ["O", 0.4798, 0.429, 0.7291], ["O", 0.8249, 0.9931, 0.5572], ["O", 0.9666, 0.8929, 0.6276], ["O", 0.425, 0.5389, 0.8355], ["Y", 0.907, 0.2317, 0.4275], ["Ta", 0.855, 0.6946, 0.6442], ["O", 0.3989, 0.1956, 0.8884], ["O", 0.1219, 0.3857, 0.5943], ["O", 0.1702, 0.8907, 0.5723], ["O", 0.1301, 0.8087, 0.4393], ["Ta", 0.5739, 0.0778, 0.5034], ["Y", 0.5127, 0.5724, 0.6521], ["O", 0.2368, 0.902, 0.3093], ["O", 0.8891, 0.8047, 0.3269], ["Ta", 0.1588, 0.4965, 0.6554], ["O", 0.4433, 0.3783, 0.6239], ["O", 0.3759, 0.3062, 0.5191], ["Y", 0.191, 0.5291, 0.3059], ["O", 0.9675, 0.0889, 0.3644], ["O", 0.1407, 0.384, 0.7126], ["O", 0.3538, 0.5035, 0.2698], ["O", 0.1318, 0.1232, 0.5727], ["O", 0.153, 0.6011, 0.5852], ["O", 0.1648, 0.6451, 0.6861], ["O", 0.2287, 0.2201, 0.3404], ["Y", 0.4287, 0.2294, 0.4442], ["O", 0.9486, 0.1276, 0.6697], ["O", 0.2013, 0.3266, 0.4313], ["O", 0.728, 0.8027, 0.4766], ["O", 0.3682, 0.8229, 0.3973], ["O", 0.6896, 0.8241, 0.8135], ["O", 0.6099, 0.8831, 0.675], ["O", 0.8163, 0.3888, 0.7256], ["O", 0.7161, 0.6218, 0.8005], ["O", 0.3575, 0.7177, 0.2814], ["Y", 0.8086, 0.9392, 0.6408], ["Ta", 0.4897, 0.6734, 0.2947], ["O", 0.6718, 0.5249, 0.4703], ["O", 0.438, 0.4014, 0.4022], ["O", 0.3456, 0.1607, 0.7797], ["O", 0.6411, 0.0318, 0.7629], ["Ta", 0.6595, 0.6482, 0.512], ["O", 0.8638, 0.5721, 0.3612], ["Y", 0.1672, 0.2961, 0.5267], ["Y", 0.4377, 0.9134, 0.3183], ["Ta", 0.2477, 0.0597, 0.3139], ["O", 0.5934, 0.2872, 0.6281], ["Y", 0.7552, 0.3899, 0.4821], ["O", 0.7837, 0.0117, 0.4377], ["O", 0.5239, 0.0995, 0.278], ["Ta", 0.5426, 0.5457, 0.7841], ["O", 0.7685, 0.5176, 0.6518], ["Ta", 0.7386, 0.2288, 0.7572], ["O", 0.8897, 0.2226, 0.7702], ["O", 0.8004, 0.6787, 0.5549], ["Ta", 0.1463, 0.0121, 0.616], ["O", 0.2037, 0.1076, 0.682], ["Y", 0.1483, 0.9887, 0.7568], ["O", 0.7116, 0.1855, 0.6768], ["O", 0.2236, 0.1132, 0.4478], ["O", 0.5538, 0.3955, 0.8326], ["O", 0.3357, 0.5762, 0.6401], ["Ta", 0.1799, 0.7684, 0.6339], ["Y", 0.4118, 0.2342, 0.6942], ["Y", 0.5269, 0.9974, 0.6517], ["O", 0.5594, 0.2478, 0.5169], ["O", 0.0268, 0.3684, 0.3569], ["O", 0.5658, 0.234, 0.7424], ["O", 0.4428, 0.8011, 0.7774], ["Ta", 0.877, 0.975, 0.4911], ["O", 0.7149, 0.7213, 0.6448], ["O", 0.3522, 0.1198, 0.6067], ["Ta", 0.9943, 0.4464, 0.558], ["O", 0.5774, 0.0704, 0.3764], ["Y", 0.0099, 0.7532, 0.5217], ["O", 0.4601, 0.0461, 0.8352], ["O", 0.824, 0.971, 0.2676], ["O", 0.3527, 0.8296, 0.6156], ["O", 0.5762, 0.3602, 0.3114], ["O", 0.4055, 0.9972, 0.716], ["O", 0.8017, 0.9103, 0.7304], ["O", 0.3329, 0.1817, 0.2536], ["O", 0.1644, 0.8812, 0.6782], ["O", 0.5643, 0.8223, 0.3387], ["Ta", 0.6204, 0.8691, 0.754], ["Ta", 0.5977, 0.2111, 0.3353], ["Ta", 0.8242, 0.7983, 0.7778], ["O", 0.9632, 0.4258, 0.6406], ["O", 0.3312, 0.5656, 0.3728], ["O", 0.5214, 0.6367, 0.4522], ["O", 0.9946, 0.4685, 0.2663], ["Ta", 0.2996, 0.8588, 0.4546], ["O", 0.9586, 0.5489, 0.5123], ["O", 0.8887, 0.7427, 0.718], ["O", 0.5942, 0.0709, 0.5745], ["Ta", 0.1327, 0.1564, 0.4053], ["H", 0.8089, 0.0406, 0.2651], ["H", 0.9431, 0.393, 0.246], ["H", 0.2691, 0.1695, 0.2276], ["H", 0.6881, 0.832, 0.249], ["H", 0.337, 0.1132, 0.9013], ["H", 0.3759, 0.2563, 0.9009], ["H", 0.3941, 0.5973, 0.8352], ["H", 0.6401, 0.4412, 0.8451]]}, "structure_after_r2scan": {"lattice_angstrom": [[12.271, 0.0, 0.0], [-6.135, 10.627, 0.0], [0.0, 0.0, 24.92]], "sites_fractional": [["Mo", 0.1608, 0.6476, 0.0647], ["Te", 0.8285, 0.3146, 0.9935], ["Te", 0.83, 0.3159, 0.1375], ["Mo", 0.3295, 0.9825, 0.0648], ["Te", 0.9942, 0.6472, 0.9924], ["Te", 0.9952, 0.6493, 0.1371], ["Mo", 0.1599, 0.1457, 0.0643], ["Te", 0.8278, 0.8147, 0.9923], ["Te", 0.8279, 0.8127, 0.1363], ["Mo", 0.3249, 0.4829, 0.0627], ["Te", 0.9937, 0.1475, 0.9927], ["Te", 0.9952, 0.1477, 0.1371], ["Mo", 0.4962, 0.8157, 0.0645], ["Te", 0.1586, 0.482, 0.9911], ["Te", 0.1626, 0.4827, 0.1373], ["Mo", 0.498, 0.3155, 0.0647], ["Te", 0.1631, 0.9815, 0.9919], ["Te", 0.1621, 0.9807, 0.1366], ["Mo", 0.6603, 0.646, 0.064], ["Te", 0.3282, 0.3154, 0.9938], ["Te", 0.328, 0.3172, 0.1345], ["Mo", 0.8274, 0.9808, 0.0651], ["Te", 0.4951, 0.6495, 0.9914], ["Te", 0.4906, 0.6442, 0.1345], ["Mo", 0.6638, 0.1469, 0.0662], ["Te", 0.3286, 0.8152, 0.9927], ["Te", 0.329, 0.8154, 0.1369], ["Mo", 0.8278, 0.4821, 0.0652], ["Te", 0.5005, 0.1479, 0.9943], ["Te", 0.4961, 0.1486, 0.1378], ["Mo", 0.9959, 0.815, 0.064], ["Te", 0.6623, 0.4807, 0.9918], ["Te", 0.6611, 0.4819, 0.1377], ["Mo", 0.9968, 0.316, 0.065], ["Te", 0.6628, 0.9821, 0.9925], ["Te", 0.6614, 0.9797, 0.1381], ["Ta", 0.5026, 0.2146, 0.8164], ["O", 0.5375, 0.6321, 0.5656], ["O", 0.3966, 0.1528, 0.3571], ["Y", 0.0478, 0.7661, 0.3606], ["O", 0.5642, 0.5913, 0.3304], ["Y", 0.6654, 0.5127, 0.3766], ["O", 0.7317, 0.1918, 0.477], ["Ta", 0.9571, 0.9715, 0.3114], ["O", 0.5547, 0.6703, 0.7387], ["Ta", 0.4593, 0.2703, 0.5749], ["Ta", 0.0147, 0.2116, 0.7325], ["O", 0.613, 0.7592, 0.2368], ["O", 0.9965, 0.3368, 0.508], ["O", 0.6806, 0.256, 0.8277], ["O", 0.2232, 0.8676, 0.7936], ["Y", 0.4093, 0.3774, 0.309], ["O", 0.0132, 0.1385, 0.4705], ["O", 0.9734, 0.8861, 0.8103], ["Y", 0.3574, 0.6659, 0.559], ["Ta", 0.9316, 0.4555, 0.3502], ["O", 0.2715, 0.7409, 0.507], ["O", 0.6237, 0.3221, 0.4101], ["O", 0.9959, 0.6868, 0.6121], ["Y", 0.5926, 0.8427, 0.4247], ["O", 0.0817, 0.1332, 0.7695], ["O", 0.0933, 0.6189, 0.3467], ["O", 0.7764, 0.3115, 0.3216], ["O", 0.5188, 0.909, 0.4885], ["Ta", 0.387, 0.9236, 0.7808], ["Ta", 0.7702, 0.3585, 0.6493], ["O", 0.1068, 0.9883, 0.3648], ["O", 0.0956, 0.0256, 0.2657], ["O", 0.8078, 0.3582, 0.5715], ["Ta", 0.3589, 0.4934, 0.4347], ["O", 0.2936, 0.5015, 0.5053], ["O", 0.8824, 0.3964, 0.4216], ["O", 0.969, 0.8902, 0.486], ["O", 0.4029, 0.0373, 0.4758], ["O", 0.4814, 0.4294, 0.7303], ["O", 0.8224, 0.9844, 0.5568], ["O", 0.9667, 0.8928, 0.6292], ["O", 0.4185, 0.5366, 0.8353], ["Y", 0.9055, 0.2304, 0.4278], ["Ta", 0.8529, 0.6949, 0.6439], ["O", 0.3848, 0.1914, 0.8875], ["O", 0.1205, 0.3873, 0.5959], ["O", 0.1706, 0.89, 0.5735], ["O", 0.1382, 0.812, 0.4415], ["Ta", 0.5748, 0.0812, 0.5039], ["Y", 0.5136, 0.5723, 0.6545], ["O", 0.2444, 0.9104, 0.3116], ["O", 0.8939, 0.8066, 0.3279], ["Ta", 0.158, 0.4972, 0.6579], ["O", 0.4448, 0.3789, 0.6252], ["O", 0.3748, 0.3058, 0.5204], ["Y", 0.1952, 0.5344, 0.3073], ["O", 0.9667, 0.0871, 0.3658], ["O", 0.1366, 0.3824, 0.7143], ["O", 0.3579, 0.5094, 0.2723], ["O", 0.1292, 0.1209, 0.5739], ["O", 0.1525, 0.6015, 0.5879], ["O", 0.1634, 0.6448, 0.6881], ["O", 0.2286, 0.2245, 0.3429], ["Y", 0.4298, 0.2327, 0.4448], ["O", 0.9473, 0.1299, 0.6703], ["O", 0.2011, 0.3249, 0.4349], ["O", 0.7301, 0.7983, 0.4735], ["O", 0.3727, 0.8246, 0.3981], ["O", 0.6911, 0.8313, 0.8147], ["O", 0.6115, 0.8865, 0.6759], ["O", 0.8146, 0.3894, 0.7272], ["O", 0.7129, 0.6251, 0.8045], ["O", 0.3618, 0.7226, 0.2839], ["Y", 0.809, 0.941, 0.6417], ["Ta", 0.4966, 0.6805, 0.2932], ["O", 0.6685, 0.5237, 0.4739], ["O", 0.4403, 0.4067, 0.4041], ["O", 0.3454, 0.1591, 0.7797], ["O", 0.6346, 0.0313, 0.7644], ["Ta", 0.6582, 0.6494, 0.5135], ["O", 0.8679, 0.5761, 0.367], ["Y", 0.1623, 0.2943, 0.5286], ["Y", 0.4422, 0.9188, 0.3193], ["Ta", 0.2498, 0.0656, 0.3142], ["O", 0.5911, 0.2843, 0.6301], ["Y", 0.7573, 0.3921, 0.4827], ["O", 0.7793, 0.0089, 0.4388], ["O", 0.5288, 0.1049, 0.279], ["Ta", 0.54, 0.5439, 0.7863], ["O", 0.766, 0.5176, 0.6522], ["Ta", 0.7363, 0.2299, 0.7593], ["O", 0.8856, 0.2196, 0.7717], ["O", 0.8014, 0.6835, 0.5565], ["Ta", 0.1467, 0.0118, 0.6171], ["O", 0.2035, 0.107, 0.6829], ["Y", 0.1486, 0.9888, 0.7579], ["O", 0.7102, 0.1864, 0.6789], ["O", 0.2243, 0.1133, 0.4494], ["O", 0.5485, 0.3959, 0.8353], ["O", 0.335, 0.5748, 0.6432], ["Ta", 0.1786, 0.7675, 0.6351], ["Y", 0.4137, 0.2329, 0.695], ["Y", 0.5275, 0.9994, 0.6522], ["O", 0.5607, 0.2491, 0.5183], ["O", 0.0298, 0.3718, 0.3593], ["O", 0.5656, 0.2353, 0.7454], ["O", 0.4408, 0.8015, 0.7764], ["Ta", 0.8751, 0.9711, 0.4902], ["O", 0.7138, 0.7233, 0.6458], ["O", 0.3502, 0.1191, 0.607], ["Ta", 0.9935, 0.4453, 0.5602], ["O", 0.575, 0.0787, 0.3792], ["Y", 0.013, 0.7547, 0.5217], ["O", 0.4579, 0.0461, 0.8363], ["O", 0.8273, 0.9708, 0.2664], ["O", 0.3517, 0.8292, 0.618], ["O", 0.5814, 0.3696, 0.3135], ["O", 0.4051, 0.0019, 0.7157], ["O", 0.8009, 0.9106, 0.7311], ["O", 0.3382, 0.1923, 0.2551], ["O", 0.1623, 0.8791, 0.6798], ["O", 0.5691, 0.8273, 0.3388], ["Ta", 0.6195, 0.8701, 0.7551], ["Ta", 0.5993, 0.2181, 0.3359], ["Ta", 0.823, 0.7982, 0.7787], ["O", 0.9617, 0.4253, 0.6425], ["O", 0.3242, 0.5634, 0.3777], ["O", 0.5162, 0.6373, 0.4571], ["O", 0.9973, 0.472, 0.269], ["Ta", 0.3074, 0.8598, 0.4569], ["O", 0.9603, 0.5498, 0.5143], ["O", 0.8826, 0.7397, 0.7186], ["O", 0.5961, 0.0705, 0.5748], ["Ta", 0.1319, 0.1547, 0.4071], ["H", 0.8119, 0.0395, 0.2607], ["H", 0.943, 0.3983, 0.2481], ["H", 0.2782, 0.1823, 0.2276], ["H", 0.6939, 0.8343, 0.2464], ["H", 0.3214, 0.1096, 0.9008], ["H", 0.3638, 0.2536, 0.9005], ["H", 0.3859, 0.5937, 0.8354], ["H", 0.6289, 0.4417, 0.8534]]}, "definitions": "The barrier for holes is the channel's valence edge less the insulator's, and that for electrons is the insulator's conduction edge less the channel's. By our own rule, the glass's valence edge passes over one filled level for every 20 anions, which in oxides usually puts it 0.2 to 0.7 eV under the highest, and with nitrogen can put it further. Its conduction edge passes over up to as many empty levels that are spread over fewer than ten atoms.", "run_times": ["r²SCAN and HSE06 on the channel in our DFT code, 2 runs (3 to 12 atoms): 17 to 235 s each on 16 vCPUs (AMD EPYC, Intel Xeon).", "melt, quench and vibrations of the glass with PET-MAD, 6 runs (99 atoms): 1,060 to 2,200 s each on 4 vCPUs (AMD EPYC, Intel Xeon).", "r²SCAN relaxation of the glass in our DFT code, 6 runs (99 atoms): 220 to 513 s each on 16 vCPUs (AMD EPYC, Intel Xeon).", "levels of the glass in our DFT code, once with HSE06 and twice with dielectric-dependent PBE0, 6 runs (99 atoms): 176 to 459 s each on 16 vCPUs (AMD EPYC, Intel Xeon).", "melt and quench of the film with PET-MAD, 16 runs (142 atoms): 1,502 to 2,616 s each on 4 vCPUs (AMD EPYC, Intel Xeon).", "relaxation of the sheet on the film with PET-MAD and D3, 16 runs (178 atoms): 366 to 840 s each on 4 vCPUs (AMD EPYC, Intel Xeon).", "r²SCAN+rVV10 relaxation of the stack in our DFT code, 16 runs (178 atoms): 103 to 316 s each on 16 vCPUs (AMD EPYC, Intel Xeon)."]}